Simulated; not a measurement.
{"formula": "Cu2TiTe3", "space_group": "C2/m", "property": "vacancy", "of": {"defect": "Ti vacancy", "charge": 0}, "method": {"name": "r²SCAN supercell, relaxed in a fixed cell", "program": "dft", "known_error": "In 25 pure metals the vacancy's energy was 0.3 eV from the measured one on average and up to 1.1 eV off; no alloy or metallic compound was checked, and of magnetic compounds only two oxides, whose O vacancies were 0.3 and 0.9 eV too high."}, "notes": ["It is in a supercell of 48 atoms that repeats every 10.8 Å.", "In the compound the chemical potential of Ti is at most its element's, and wherever it is lower, the vacancy costs less by as much.", "The values leave out spin–orbit coupling.", "The remaining notes are on the crystal's structure and ground state.", "r²SCAN puts Cu's and Ag's filled d levels too high, so such a compound's gap is typically 0.6 to 1.1 eV too narrow, and can close."], "structure": {"cell": {"a": 19.987, "b": 4.003, "c": 7.179, "beta": 97.69}, "sites": [["Cu", "4i", 0.0456, 0, 0.1521], ["Cu", "4i", 0.2852, 0, 0.575], ["Ti", "4i", 0.3537, 0, 0.9393], ["Te", "4i", 0.0859, 0, 0.8317], ["Te", "4i", 0.2481, 0, 0.2117], ["Te", "4i", 0.4158, 0, 0.6369]], "relaxed_in": "r²SCAN", "starting_structure": "a measured one from the Crystallography Open Database"}, "values": {"formation_energy_with_its_atom_put_in_its_element_eV": 3.52, "the_same_with_no_atom_moved_eV": 3.73, "element_as": "ω-Ti (space group P6/mmm, lower in r²SCAN than its usual form)", "change_of_net_moment_muB": 0.0}, "ground_state": {"method": "r²SCAN", "program": "dft", "energy_above_hull_meV_per_atom": 0, "magnetic_order": "none"}, "notes_on_the_results": {"notes": ["Relaxing moves the nearest atoms: 6 Te by under 0.01 Å on average; 3 Cu by between 0.15 Å inwards and 0.06 Å outwards.", "A learned potential (PET-OMat) gave DFT its first guess, and found no other low minimum by pushing the atoms around this vacancy.", "The remaining notes are on the crystal's structure and ground state.", "Spin–orbit coupling takes the ground state's density of states at the Fermi level from 0.03 to 0.06 per eV per atom."]}, "run_times": {"this_property": ["The learned potential PET-OMat, relaxations of a supercell with a vacancy (47 atoms, 1 defect position): 32 s on 16 vCPUs (AMD EPYC).", "r²SCAN relaxation in a fixed cell, 2 runs (18 k-points): 66 s (47 atoms, 5 steps) and 73 s (48 atoms, 4 steps) on 16 vCPUs (AMD EPYC).", "r²SCAN single point, 5 runs: from 43 s (47 atoms, 18 k-points) to 2.8 min (47 atoms, 150 k-points) on 16 vCPUs (AMD EPYC), summing to 8.2 min.", "r²SCAN single point (12 atoms, 72 k-points): 20 s on 4 vCPUs (AMD EPYC).", "Together these used 3.0 vCPU-hours.", "Its runs, timed or not, include those on the perfect crystal, but not any shared ones behind its element's energy."]}}